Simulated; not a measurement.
{"formula": "Ca5Bi3", "space_group": "P6_3/mcm", "property": "relaxed structure and formation energy", "method": {"name": "r²SCAN+rVV10", "program": "dft", "known_error": "On compounds with a large volume per atom in our tests, it missed measured formation enthalpies by 0.06 eV per atom and volumes by 1.7% on average. Its competing phases and elements may have used one too. Put on one zero, their energies agreed within 0.13 meV per atom in nine of ten, but about one magnetic run in fifty ended in another state."}, "notes": ["A learned potential took the relaxation's first steps, and DFT finished it. No distortion of lower symmetry was looked for, except any that an order of spins or orbitals brings, so the crystal may be unstable against one.", "The hull is built from a list of measured and predicted phases of these elements, in the same method. Most of those were relaxed by a learned potential and then loosely by DFT, which in a few left the potential's cell as it was.", "Without spin–orbit coupling, which lowers free atoms of Tl, Pb, Bi and Po, the cohesive energy is too high.", "The states at the Fermi level are averaged over about 0.1 eV.", "A label such as Ca1 counts that element's sites, in the structure's order.", "The formation energy is relative to fcc Ca and rhombohedral Bi.", "r²SCAN+rVV10 can give a metal moments that are too large, or that the real one lacks, and can choose the wrong order."], "caution": "Some of these results are doubtful; see the notes after them.", "structure": {"cell": {"a": 9.161, "c": 7.05}, "sites": [["Ca", "4d", "1/3", "2/3", 0], ["Ca", "6g", 0.2498, 0, 0.25], ["Bi", "6g", 0.6105, 0, 0.25]], "relaxed_in": "r²SCAN+rVV10", "before_relaxation": {"source": "a calculated one from the Materials Cloud three-dimensional crystals database, as copied in the data set Massive Atomic Diversity", "space_group": "P6_3/mcm", "cell": {"a": 9.13, "c": 6.953}, "sites": [["Ca", "4d", "1/3", "2/3", 0], ["Ca", "6g", 0.2502, 0, 0.25], ["Bi", "6g", 0.6093, 0, 0.25]]}}, "values": {"formation_energy_eV_per_atom": -1.037, "energy_above_hull_meV_per_atom": 11, "cohesive_energy_eV_per_atom": 3.38, "band_gap_eV": 0.0, "states_at_fermi_level_per_eV_per_atom": 0.1, "unenhanced_sommerfeld_coefficient_mJ_per_K2_per_mol_of_atoms": 0.24, "density_g_per_cm3": 5.36, "volume_Å3_per_atom": 32.03, "magnetic_order": "ferromagnetic", "kind_of_order_is_decided_in_this_method": false, "net_moment_μB_per_formula_unit": 0.93, "formation_energy_with_spin_orbit_eV_per_atom": -1.013, "band_gap_with_spin_orbit_eV": 0.0, "states_at_fermi_level_with_spin_orbit_per_eV_per_atom": 0.09, "dimensions_of_bonding": 3, "is_polar": false, "nearest_neighbours_Å": {"Ca–Bi": 3.13}, "neighbours": {"Ca1": "6 Bi at 3.34 Å and 8 Ca (2 at 3.53 and 6 at 3.92 Å)", "Ca2": "5 Bi (2 at 3.13, 1 at 3.30 and 2 at 3.75 Å) and 6 Ca (4 at 3.92 and 2 at 3.96 Å)", "Bi": "9 Ca (7 at 3.13 to 3.34 and 2 at 3.75 Å)"}, "lowest_mixture_of_other_formulas": [{"formula": "Ca3Bi2", "space_group": "Pnma", "share_of_atoms": 0.625, "formation_energy_eV_per_atom": -1.056, "structure_is_from": "our own calculations"}, {"formula": "Ca2Bi", "space_group": "I4/mmm", "share_of_atoms": 0.375, "formation_energy_eV_per_atom": -0.938, "structure_is_from": "the Materials Project"}], "energy_above_that_mixture_meV_per_atom": -25}, "notes_on_the_results": {"notes": ["The values with spin–orbit coupling rest on a further run, with no atom moved and the spins started along c. All the others leave it out. In our tests on four compounds of Pb, formation energies lay 0.12 eV per atom below measured enthalpies on average without the coupling, and 0.03 below with it. The coupling's change in the states at the Fermi level is only rough, above all near a band's edge, since its tetrahedra aren't corrected for the bands' curvature.", "The crystal lies 11 meV per atom above another structure of this formula, one from the Materials Project in space group Pnma. That structure has a formation energy of −1.048 eV per atom and 32.1 Å³ per atom, and is listed with 32 atoms in its primitive cell. On its own mesh of k-points, that structure's gap is 0.4 eV in r²SCAN+rVV10 (a full calculation may find another magnetic order, and a gap that differs by about 1 eV). The Materials Project or the COD lists a sample in that space group.", "The relaxed crystal is itself among the listed phases, one built by analogy with a form of Eu₅Bi₃.", "The magnetic order is undecided, since a rougher run with opposed spins, which are slight within the atomic spheres, ended near or below parallel spins and wasn't followed up.", "It has no gap, as the valence and conduction bands overlap, by at least 0.24 eV.", "With spin–orbit coupling it has no gap, as the valence and conduction bands, of both spins together, overlap by at least 0.25 eV. Without it there is none, as they overlap by at least 0.24 eV. The two overlaps come from different k-points, so a change in them needn't all be the coupling's."]}, "run_times": {"relaxation_and_ground_state": ["r²SCAN+rVV10 single point (16 atoms, 36 k-points, spin-polarised): 15 s on 4 vCPUs (AMD EPYC).", "r²SCAN+rVV10 single point, 12 runs: from 8 s (16 atoms, 150 k-points, light settings) to 42 s (16 atoms, 150 k-points, spin-polarised, light settings) on 16 vCPUs, summing to 3.7 min.", "r²SCAN+rVV10 relaxation, 2 runs (16 atoms, 96 k-points): 12 s (4 steps) and 28 s (spin-polarised, 5 steps) on 16 vCPUs.", "r²SCAN+rVV10 single point with band energies, 5 runs (16 atoms, 252 k-points, spin-polarised): from 21 s (bands at 20 k-points) to 58 s (bands at 154 k-points) on 16 vCPUs (AMD EPYC), summing to 2.7 min.", "r²SCAN+rVV10 single point with density of states (16 atoms, 4×4×4 k-mesh, 8×8×8 k-mesh for the density of states, spin-polarised): 24 s on 16 vCPUs (AMD EPYC).", "r²SCAN+rVV10+SOC single point with density of states (16 atoms, 4×4×4 k-mesh, 8×8×8 k-mesh for the density of states): 5.7 min on 16 vCPUs (AMD EPYC).", "r²SCAN+rVV10+SOC single point with band energies (16 atoms, 4×4×4 k-mesh, bands at 15 k-points): 4.0 min on 16 vCPUs (AMD EPYC).", "Together these used 4.6 vCPU-hours."]}}